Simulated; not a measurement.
{"formula": "AgAu3Sn2", "space_group": "Cmcm", "property": "orbital make-up of the electronic states", "method": {"name": "r²SCAN, with Löwdin's projections of the states", "program": "our DFT code", "known_error": "In our tests on 61 crystals, our DFT code and VASP agreed within 0.05 eV on a centre and 1 point on a share nine times in ten, but another choice of orbitals often changes a share by 10 to 60% of itself, and typically moves a centre by 0.1 eV, or by 0.3 for an early metal's d and 0.7 for a metal's p."}, "notes": ["Our DFT code projects the states on free atoms' orbitals, made orthogonal by Löwdin's method, and our own script averages over energy, so counts and shares are approximate.", "A shell's centre is the mean energy of the middle 80% of its filled states, over all its element's atoms, and its marks are the means around their 10% and 90% points. Its count includes its share of the bonds, so a formally empty shell has one too.", "Energies are from the Fermi level, and states are counted down to −12 eV, or −17 for Sn 5s and Sn 5p. A shell may have gaps between its marks, so its centre is a mean and needn't be a level. Weight in a distant band can pull a mark far out, and the centre too.", "Densities of states are of both spins, and are converged to about 5%, except beside narrow peaks and in dips. Those at the Fermi level are averaged over about 0.1 eV, so beside a steep edge they take in its tail.", "The rest of the states lies in shells that aren't named, such as most elements' outer s, or in no orbital, as between the atoms. Most metals' empty p shells aren't projected on, so their neighbours' counts and shares take in part of that weight.", "These states are calculated without spin–orbit coupling, which would split Au 5d and Sn 5p."], "values": {"filled_shells": {"Ag 4d": {"electrons_per_atom": 9.9, "centre_eV": -4.16, "lower_mark_eV": -5.6, "upper_mark_eV": -3.1}, "Au 5d": {"electrons_per_atom": 9.7, "centre_eV": -4.96, "lower_mark_eV": -6.3, "upper_mark_eV": -3.3}, "Sn 5s": {"electrons_per_atom": 1.7, "centre_eV": -7.23, "lower_mark_eV": -9.8, "upper_mark_eV": -1.8}, "Sn 5p": {"electrons_per_atom": 2.7, "centre_eV": -3.46, "lower_mark_eV": -6.9, "upper_mark_eV": -0.5}}, "states_at_the_fermi_level_per_eV_per_atom": 0.34, "mean_states_per_eV_per_atom_in_ranges_from_the_fermi_level": {"−1.5 to 0 eV": 0.38, "−0.3 to 0 eV": 0.35, "0 to 0.3 eV": 0.39, "0 to 1.5 eV": 0.32}, "shares_at_the_fermi_level_percent": {"Sn 5p": 52, "Au 5d": 14, "Sn 5s": 7, "Ag 4d": 2, "the rest": 25}, "states_at_the_fermi_level_per_eV_per_atom_of_its_element": {"Ag 4d": 0.037, "Au 5d": 0.093, "Sn 5s": 0.071, "Sn 5p": 0.54}}, "structure": {"cell": {"a": 13.037, "b": 7.216, "c": 5.617}, "sites": [["Ag", "4c", 0, 0.3552, 0.25], ["Au", "4a", 0, 0, 0], ["Au", "8e", 0.3286, 0, 0], ["Sn", "8g", 0.1618, 0.8342, 0.25]], "relaxed_in": "r²SCAN", "starting_structure": "a calculated one from the Alexandria database"}, "ground_state": {"method": "r²SCAN", "program": "our DFT code", "energy_above_hull_meV_per_atom": 51, "magnetic_order": "none"}, "notes_on_the_results": {"notes": ["Within 1.5 eV of the Fermi level the density of states, per eV and atom and averaged over about 0.1 eV, is highest (0.43) at −1.05 eV. Within 1.5 eV of the Fermi level it is lowest (0.23) at +1.10 eV."]}, "run_times": {"this_property": ["Our DFT code, r²SCAN single point with density of states (12 atoms, 252 k-points, 1,452-point k-mesh for the density of states): 37 s on 16 vCPUs (AMD EPYC)."]}}